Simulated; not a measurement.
{"formula": "CaV2O6", "space_group": "C2/c", "property": "Bader charges", "method": {"name": "r²SCAN, with Bader's analysis of the density", "program": "our DFT code", "known_error": "In our tests on over 100 crystals, our DFT code's and VASP's mean charges of an element differed by 0.01 e in the median, and by about 0.3 e at most, in perchlorates, where our DFT code's match a calculation with all the electrons."}, "notes": ["Sites are numbered by element in the order of the structure's list, and are given only where an element's atoms differ by 0.05 e or more.", "A Bader charge is not an oxidation state: in a salt it's usually smaller, and in an alloy it also counts how the atoms share the space.", "Our own script averages the atoms' charges, and gives any maximum of the density on a bond between two like atoms of a non-metal or metalloid to those atoms.", "The remaining notes are on the crystal's structure and ground state.", "In our tests on thirteen oxides of pentavalent V, the gap in r²SCAN was from 13% narrower than the measured one to 30% wider, and more often wider."], "values": {"mean_charges_e": {"Ca": 1.66, "V": 2.29, "O": -1.04}, "charges_of_unlike_sites_e": {"O1": -1.08, "O2": -1.06, "O3": -0.98}, "mean_basin_volumes_Å3": {"Ca": 12.2, "V": 7.6, "O": 18.2}}, "structure": {"cell": {"a": 10.572, "b": 9.799, "c": 5.902, "beta": 109.81}, "sites": [["Ca", "4e", 0, 0.1074, 0.25], ["V", "8f", 0.2011, 0.4204, 0.2384], ["O", "8f", 0.1311, 0.0672, 0.6533], ["O", "8f", 0.1397, 0.4968, 0.4537], ["O", "8f", 0.1551, 0.2601, 0.2099]], "relaxed_in": "r²SCAN", "starting_structure": "a calculated one from the Alexandria database"}, "ground_state": {"method": "r²SCAN", "program": "our DFT code", "energy_above_hull_meV_per_atom": 7, "magnetic_order": "none"}, "notes_on_the_results": {"notes": ["The basins leave out 5% of the cell, where the density is under 0.001 electrons per bohr³.", "The remaining notes are on the crystal's structure and ground state.", "The crystal lies 7 meV per atom above another structure of this formula, one from the Materials Project in space group C2/m."]}, "run_times": {"this_property": ["Our DFT code, r²SCAN single point with Bader charges (18 atoms, 144 k-points): 13 s on 16 vCPUs (AMD EPYC)."]}}